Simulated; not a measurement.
{"formula": "Sc5VN6", "space_group": "C2/m", "property": "plasma frequency and Fermi velocity", "method": {"name": "r²SCAN", "program": "The DFT code and BoltzTraP2 26.3.1", "known_error": "In our tests on 28 metals, its plasma frequencies missed the measured ones by 13% in the median and were mostly too high, most of all in the magnets Fe and FeSn, at 1.7 and 2.6 times the measured."}, "notes": ["BoltzTraP2 interpolated the bands from 658 irreducible k-points. The sums over the Fermi surface are at 300 K, without spin–orbit coupling. The plasma frequency is Drude's, unscreened. All electrons are taken to have one mean free path λ, which isn't calculated. Correlations that make electrons heavier are left out.", "These are the figures of the magnetic order that is given, and can change much with that order.", "The remaining notes are on the crystal's structure and ground state.", "r²SCAN can give a metal moments that are too large, or that the real one lacks, and can choose the wrong order."], "structure": {"cell": {"a": 5.45, "b": 9.379, "c": 5.448, "beta": 109.95}, "sites": [["Sc", "2a", 0, 0, 0], ["Sc", "4g", 0, 0.3351, 0], ["Sc", "4h", 0, 0.1659, 0.5], ["V", "2d", 0, 0.5, 0.5], ["N", "4i", 0.2526, 0, 0.7501], ["N", "8j", 0.2425, 0.338, 0.743]], "relaxed_in": "r²SCAN", "starting_structure": "a calculated one from the Alexandria database"}, "values": {"plasma_frequency_eV": 1.87, "rms_fermi_velocity_1e5_m_per_s": 2.8, "resistivity_times_mean_free_path_1e-16_ohm_m2": 46.5, "lowest_plasma_frequency_eV": 1.19, "highest_plasma_frequency_eV": 2.34, "resistivity_times_mean_free_path_along_best_axis_1e-16_ohm_m2": 31.4, "resistivity_times_mean_free_path_along_worst_axis_1e-16_ohm_m2": 66.5}, "ground_state": {"method": "r²SCAN", "program": "dft", "energy_above_hull_meV_per_atom": 36, "magnetic_order": "antiferromagnetic"}, "notes_on_the_results": {"notes": ["The plasma frequency is 2.34 eV along [101], 1.89 along b and 1.19 along [10−1], with a root mean square of 1.87. On their own k-mesh, these sums have 0.19 states per eV and atom at the Fermi level.", "The resistivity times λ is 31.4 × 10⁻¹⁶ Ω m² along [101], 56.7 along b and 66.5 along [10−1], with a harmonic mean of 46.5."]}, "run_times": {"this_property": ["r²SCAN single point with band energies, 6 runs (24 atoms, 400 k-points, spin-polarised): from 68 s (bands at 93 k-points) to 2.2 min (bands at 320 k-points) on 16 vCPUs (AMD EPYC), summing to 9.7 min.", "BoltzTraP2, band interpolation and Boltzmann transport, 3 runs (24 atoms, 10 bands): from 2 s (93 irreducible k-points) to 4 s (658 irreducible k-points) on 4 vCPUs (Intel Xeon), summing to 9 s.", "Together these used 2.6 vCPU-hours."]}}